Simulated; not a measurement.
{"formula": "Ba2MgSeO6", "space_group": "Fm-3m", "property": "Seebeck coefficient against doping and temperature", "of": {"carriers": "electrons"}, "method": {"name": "Boltzmann equation at a constant relaxation time, on r²SCAN's bands with spin–orbit coupling", "program": "The DFT code and BoltzTraP2 26.3.1", "known_error": "In our only tests with gaps over 1 eV in r²SCAN, on three oxides and TiCoSb, whose gaps reach 2.2 eV, it fell short of all 14 measured coefficients, typically by a third."}, "notes": ["BoltzTraP2 interpolated the bands from 69 k-points that symmetry leaves distinct, and misses further points near the edges by about 1 meV.", "Each mass is that of one parabolic band with as many electrons and the same conductivity or Seebeck coefficient.", "While one sign of carrier conducts, the coefficient depends on how the relaxation time changes with energy, and not on its length. The second set of values has scattering in proportion to the density of states, which in doped crystals missed measurements by more, nearly always falling short, and sometimes had the wrong sign.", "The highest power factor is sought among the dopings of 10¹⁷ to 10²¹ per cm³ that give the coefficient the carriers' own sign, and leave the Fermi level within 0.5 eV of the gap.", "Doping only moves the Fermi level in the static crystal's bands, which is crude at 10²¹ per cm³. Phonon drag and polarons are left out, and whether the crystal can be so doped or so heated isn't calculated.", "The remaining notes are on the crystal's structure and ground state.", "The gap in r²SCAN is typically 20 to 30% too narrow, by our tests."], "caution": "Some of these results are doubtful; see the notes after them.", "structure": {"cell": {"a": 7.967}, "sites": [["Ba", "8c", 0.25, 0.25, 0.25], ["Mg", "4a", 0, 0, 0], ["Se", "4b", 0.5, 0.5, 0.5], ["O", "24e", 0.2701, 0, 0]], "relaxed_in": "r²SCAN", "starting_structure": "a calculated one from the Alexandria database"}, "values": {"net_doping_per_cm3": [1e+18, 1e+19, 1e+20, 1e+21], "seebeck_coefficient_microvolt_per_K": {"300 K": [-355, -170, -50, null], "600 K": [-447, -254, -95, null], "900 K": [-502, -307, -133, null]}, "seebeck_coefficient_with_scattering_by_density_of_states_microvolt_per_K": {"300 K": [-304, -128, -27, null], "600 K": [-394, -204, -57, null], "900 K": [-446, -252, -86, null]}, "conductivity_over_relaxation_time_1e18_per_ohm_m_s": {"300 K": [0.08, 0.78, 7.0, null], "600 K": [0.075, 0.75, 6.8, null], "900 K": [0.072, 0.71, 6.6, null]}, "undoped_seebeck_coefficient_microvolt_per_K": {"900 K": -620}, "undoped_seebeck_coefficient_with_scattering_by_density_of_states_microvolt_per_K": {"900 K": -807}, "undoped_conductivity_over_relaxation_time_1e18_per_ohm_m_s": {"900 K": 0.0012}, "undoped_carriers_of_each_sign_per_cm3": {"900 K": 1.5e+16}, "fermi_level_above_the_conduction_band_bottom_eV": {"300 K": [-0.04, 0.03, 0.21, null], "600 K": [-0.14, -0.01, 0.2, null], "900 K": [-0.26, -0.07, 0.18, null]}, "conductivity_mass_in_electron_masses": {"300 K": [0.35, 0.36, 0.4, null], "600 K": [0.37, 0.38, 0.41, null], "900 K": [0.39, 0.4, 0.43, null]}, "seebeck_mass_in_electron_masses": {"300 K": [0.34, 0.34, 0.36, null], "600 K": [0.35, 0.35, 0.37, null], "900 K": [0.36, 0.36, 0.37, null]}, "highest_power_factor_over_relaxation_time_1e10_W_per_m_K2_s": {"300 K": 2.4, "600 K": 6.5, "900 K": 12}, "doping_at_that_power_factor_per_cm3": {"300 K": 2e+19, "600 K": 5e+19, "900 K": 1e+20}, "seebeck_coefficient_at_that_power_factor_microvolt_per_K": {"300 K": -131, "600 K": -132, "900 K": -136}, "gap_of_these_bands_eV": 1.52}, "ground_state": {"method": "r²SCAN", "program": "dft", "energy_above_hull_meV_per_atom": 36, "magnetic_order": "none"}, "notes_on_the_results": {"notes": ["The bands have a gap of 1.52 eV, against a gap of 1.53 eV without spin–orbit coupling.", "Within 0.3 eV of their bottom, the conduction bands have minima at Γ (one valley).", "The undoped values hang on the gap, and the coefficient above all on the assumption that electrons and holes have the same relaxation time. At 900 K they hold only for a perfect crystal, since a real one's defects can outnumber so few carriers. At 900 K the coefficient can be tens of μV/K off, since the sums count no state over 18 kT from the Fermi level. At 300 and 600 K the gap is too wide for the sums to give them.", "A null Seebeck coefficient at one doping is where the Fermi level would lie over 0.5 eV beyond the gap, which wasn't calculated."]}, "run_times": {"this_property": ["r²SCAN+SOC single point with band energies, 2 runs (10 atoms, 4×4×4 k-mesh): 11 s (bands at 10 k-points) and 12 s (bands at 20 k-points) on 4 vCPUs (AMD EPYC).", "r²SCAN+SOC single point with band energies (10 atoms, 4×4×4 k-mesh, bands at 67 k-points): 9 s on 16 vCPUs (AMD EPYC).", "BoltzTraP2, band interpolation and Boltzmann transport (10 atoms, 8 bands, 69 irreducible k-points): 5 s on 4 vCPUs (AMD EPYC).", "BoltzTraP2, band interpolation and search for valleys (10 atoms, 8 bands, 69 irreducible k-points): 2 s on 4 vCPUs (AMD EPYC).", "Together these used 4.4 vCPU-minutes."]}}